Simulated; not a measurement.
{"formula": "La5PTe4", "space_group": "I4/mmm", "property": "plasma frequency and Fermi velocity", "method": {"name": "r²SCAN+rVV10", "program": "The DFT code and BoltzTraP2 26.3.1", "known_error": "In our tests on 28 metals, its plasma frequencies missed the measured ones by 13% in the median and were mostly too high, most of all in the magnets Fe and FeSn, at 1.7 and 2.6 times the measured."}, "notes": ["BoltzTraP2 interpolated the bands from 157 irreducible k-points. The sums over the Fermi surface are at 300 K, without spin–orbit coupling. The plasma frequency is Drude's, unscreened. All electrons are taken to have one mean free path λ, which isn't calculated. Correlations that make electrons heavier are left out."], "values": {"plasma_frequency_eV": 3.73, "rms_fermi_velocity_1e5_m_per_s": 5.76, "resistivity_times_mean_free_path_1e-16_ohm_m2": 21.3, "lowest_plasma_frequency_eV": 2.74, "highest_plasma_frequency_eV": 4.13, "resistivity_times_mean_free_path_along_best_axis_1e-16_ohm_m2": 17.5, "resistivity_times_mean_free_path_along_worst_axis_1e-16_ohm_m2": 37.6}, "structure": {"cell": {"a": 4.502, "c": 32.069}, "sites": [["La", "2a", 0, 0, 0], ["La", "4e", 0, 0, 0.204], ["La", "4e", 0, 0, 0.4098], ["P", "2b", 0, 0, 0.5], ["Te", "4e", 0, 0, 0.101], ["Te", "4e", 0, 0, 0.3052]], "relaxed_in": "r²SCAN+rVV10", "starting_structure": "a calculated one from the Alexandria database"}, "ground_state": {"method": "r²SCAN+rVV10", "program": "dft", "energy_above_hull_meV_per_atom": 36, "magnetic_order": "none"}, "notes_on_the_results": {"notes": ["The plasma frequency is 4.13 eV in the ab plane and 2.74 along c, with a root mean square of 3.73. On their own k-mesh, these sums have 0.52 states per eV and atom at the Fermi level.", "The resistivity times λ is 17.5 × 10⁻¹⁶ Ω m² in the ab plane and 37.6 along c, with a harmonic mean of 21.3."]}, "run_times": {"this_property": ["r²SCAN+rVV10 single point with band energies, 5 runs (10 atoms, 144 k-points): from 8 s (bands at 30 k-points) to 31 s (bands at 320 k-points) on 16 vCPUs (AMD EPYC), summing to 89 s.", "BoltzTraP2, band interpolation and Boltzmann transport, 3 runs (10 atoms, 7 bands): from 3 s (30 irreducible k-points) to 4 s (72 irreducible k-points) on 4 vCPUs (AMD EPYC), summing to 10 s.", "Together these used 24 vCPU-minutes."]}}